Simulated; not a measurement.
{"formula": "KSn3As3", "space_group": "Pnma", "property": "refractive index and optical absorption", "method": {"name": "r²SCAN+rVV10 by independent particles, moved to HSE06's gap, without excitons, local fields, phonons or spin–orbit coupling", "program": "dft", "known_error": "In our tests on 54 crystals with direct gaps over 1.2 eV, it missed the refractive index measured below the gap by 3% on average, while Abbe numbers were about a quarter too high, and absorption near the edge was often only half the measured."}, "notes": ["Coordinates of k are in the reciprocal axes of the conventional cell."], "caution": "The crystal's structure or ground state is in some doubt; see the notes after the results.", "values": {"refractive_index_at_long_wavelengths": 3.61, "electronic_permittivity": 13.0, "refractive_index_at_589_nm": 4.58, "refractive_index_at_589_nm_by_polarisation": {"along a": 4.08, "along b": 5.18, "along c": 4.42}, "birefringence_at_long_wavelengths": 0.106, "birefringence_at_589_nm": 1.099, "abbe_number": null, "onset_of_direct_absorption_at_1_per_μm_eV": 1.2, "onset_above_band_gap_eV": 0.33, "onset_of_direct_absorption_at_10_per_μm_eV": 1.85, "direct_absorption_at_589_nm_per_μm": 22, "efficiency_of_an_ideal_solar_cell_0.5_μm_thick_by_direct_absorption_percent": 21.7}, "structure": {"cell": {"a": 10.279, "b": 4.1, "c": 19.242}, "sites": [["K", "4c", 0.2182, 0.25, 0.0426], ["Sn", "4c", 0.0145, 0.25, 0.6212], ["Sn", "4c", 0.3323, 0.25, 0.3516], ["Sn", "4c", 0.3874, 0.25, 0.7414], ["As", "4c", 0.0126, 0.25, 0.8806], ["As", "4c", 0.13, 0.25, 0.4321], ["As", "4c", 0.2762, 0.25, 0.2186]], "relaxed_in": "r²SCAN+rVV10", "starting_structure": "a calculated one from the Materials Project"}, "ground_state": {"method": "r²SCAN+rVV10", "program": "dft", "energy_above_hull_meV_per_atom": 0, "magnetic_order": "none"}, "notes_on_the_results": {"notes": ["Every transition is moved up by 0.22 eV, which makes the least direct gap 1.11 eV, as in HSE06. The band gap in HSE06 is 0.87 eV, and without phonons nothing is absorbed between the two.", "The transition across r²SCAN+rVV10's least direct gap, at a point near k = (0.34, 0, 0), is forbidden or nearly so: its Kane energy 2|p|²/m is under 0.01 eV. The first transition at that point whose mean Kane energy is 1 eV or more lies 0.32 eV higher.", "Some polarisation reaches 1 per μm at 1.13 eV, and at 1.38 eV all of them do, a spread of 0.26 eV. By axis, it is first reached at 1.13 eV along a, 1.38 eV along b and 1.20 eV along c.", "Up to 8 eV, the mean ε₂, smoothed by 0.1 eV, has a peak of 17 at 3.5 eV.", "Light of 589 nm lies above the direct gap, so the index there is the real part of a complex one, which we haven't tested and which can change fast with the wavelength. The mean index doesn't rise from 656 nm to 486, where it is 4.42 and 4.21, so it has no Abbe number.", "Sunlight (AM1.5G) offers 52.1 mA/cm² above the band gap of 0.87 eV, of which a film 500 nm thick on a mirror, with no reflection at its front, absorbs 41.0 by direct transitions. With only the radiative loss of a perfect absorber with that gap, a film's efficiency would be 21.7%.", "The onsets share the error of HSE06's gap. In our tests on 27 semiconductors to which it gave under 1 eV, HSE06 missed the measured gap by 0.2 eV on average.", "The remaining notes are on the crystal's structure and ground state.", "At its size, the gap in r²SCAN+rVV10 is typically 20 to 40% too narrow, by our tests, and can be under half the real one."]}, "run_times": {"this_property": ["HSE06 single point with band energies (28 atoms, 10 k-points, bands at 10 k-points): 92 s on 32 vCPUs (AMD EPYC).", "r²SCAN+rVV10 single point with independent-particle optics (28 atoms, 42 k-points, 335 bands, k·p interpolation between the k-points): 82 s on 16 vCPUs (AMD EPYC).", "r²SCAN+rVV10 single point with independent-particle optics (28 atoms, 42 k-points, 1 k-point for the optics, 44 empty bands): 54 s on 16 vCPUs (AMD EPYC).", "Together these used 85 vCPU-minutes."]}}